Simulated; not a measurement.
{"formula": "WMo5", "space_group": "Cmmm", "property": "plasma frequency and Fermi velocity", "method": {"name": "r²SCAN", "program": "The DFT code and BoltzTraP2 26.3.1", "known_error": "In our tests on 28 metals, its plasma frequencies missed the measured ones by 13% in the median and were mostly too high, most of all in the magnets Fe and FeSn, at 1.7 and 2.6 times the measured."}, "notes": ["BoltzTraP2 interpolated the bands from 13860 irreducible k-points. The sums over the Fermi surface are at 300 K, without spin–orbit coupling. The plasma frequency is Drude's, unscreened. All electrons are taken to have one mean free path λ, which isn't calculated. Correlations that make electrons heavier are left out."], "values": {"plasma_frequency_eV": 7.8, "rms_fermi_velocity_1e5_m_per_s": 8.36, "resistivity_times_mean_free_path_1e-16_ohm_m2": 7.14, "lowest_plasma_frequency_eV": 7.61, "highest_plasma_frequency_eV": 7.94, "resistivity_times_mean_free_path_along_best_axis_1e-16_ohm_m2": 6.82, "resistivity_times_mean_free_path_along_worst_axis_1e-16_ohm_m2": 7.63}, "structure": {"cell": {"a": 4.463, "b": 13.374, "c": 3.153}, "sites": [["W", "2a", 0, 0, 0], ["Mo", "2c", 0.5, 0, 0.5], ["Mo", "4i", 0, 0.3333, 0], ["Mo", "4j", 0, 0.1669, 0.5]], "relaxed_in": "r²SCAN", "starting_structure": "a calculated one from the Alexandria database"}, "ground_state": {"method": "r²SCAN", "program": "dft", "energy_above_hull_meV_per_atom": 1, "magnetic_order": "none"}, "notes_on_the_results": {"notes": ["The plasma frequency is 7.94 eV along c, 7.84 along a and 7.61 along b, with a root mean square of 7.80. On their own k-mesh, these sums have 0.52 states per eV and atom at the Fermi level.", "The resistivity times λ is 6.82 × 10⁻¹⁶ Ω m² along c, 7.02 along a and 7.63 along b, with a harmonic mean of 7.14."]}, "run_times": {"this_property": ["r²SCAN single point with band energies, 6 runs (6 atoms, 486 k-points): from 19 s (bands at 149 k-points) to 27 s (bands at 320 k-points) on 4 vCPUs (AMD EPYC), summing to 2.4 min.", "r²SCAN single point with band energies, 18 runs (6 atoms, 486 k-points): from 8 s (bands at 351 k-points) to 23 s (bands at 1,540 k-points) on 16 vCPUs (AMD EPYC), summing to 4.6 min.", "BoltzTraP2, band interpolation and Boltzmann transport, 4 runs (6 atoms): from 14 s (10 bands, 149 irreducible k-points) to 62 s (11 bands, 2,356 irreducible k-points) on 4 vCPUs (AMD EPYC), summing to 1.8 min.", "BoltzTraP2, band interpolation and Boltzmann transport, 2 runs (6 atoms, 11 bands): 2.8 min (6,591 irreducible k-points) and 14 min (13,860 irreducible k-points) on 32 vCPUs (AMD EPYC).", "Together these used 10 vCPU-hours."]}}